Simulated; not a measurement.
{"formula": "Tl2CeOs3O12", "space_group": "R-3m", "property": "relaxed structure and formation energy", "method": {"name": "r²SCAN", "program": "our DFT code", "known_error": "On oxides and halides in our tests, it missed measured formation enthalpies by 0.07 eV per atom and volumes by 1% on average. Its competing phases and elements may have used any of our builds. Put on one zero, their energies agreed within 0.13 meV per atom in nine of ten, but about one magnetic run in fifty ended in another state."}, "notes": ["A learned potential took the relaxation's first steps, and DFT finished it. No distortion of lower symmetry was looked for, except any that an order of spins or orbitals brings, so the crystal may be unstable against one.", "The values with spin–orbit coupling rest on a further run, with no atom moved and the spins started along c. All the others leave it out. In our tests on six compounds, our DFT code and VASP differed by 0.01 eV per atom on average in the coupling's effect on the formation energy.", "The hull is built from a list of measured and predicted phases of these elements, in the same method. Most of those were relaxed by a learned potential and then loosely by DFT, which in a few left the potential's cell as it was.", "In our tests the cohesive energies of 22 transition metals missed by 0.4 eV per atom on average, and a compound carries its elements' errors in proportion.", "Without spin–orbit coupling, which lowers free atoms of Tl, Pb, Bi and Po, the cohesive energy is too high.", "The states at the Fermi level are averaged over about 0.1 eV.", "A label such as O1 counts that element's sites, in the structure's order.", "The formation energy is relative to hcp Tl, fcc Ce, hcp Os and O₂ molecules.", "Our list of phases has no other structure of this formula, so none was compared.", "r²SCAN leaves the 4f electron of trivalent Ce at the Fermi level, which can make an insulator a metal. A partly filled 4f shell has several states in r²SCAN, and a calculation can end in one that is up to 0.1 eV per atom above the lowest.", "Without a U, r²SCAN can turn an insulating oxide or halide with moments into a metal.", "The magnetic orders were compared without spin–orbit coupling, which is strong on Os, and can change which is lowest.", "r²SCAN can give a metal moments that are too large, or that the real one lacks, and can choose the wrong order."], "caution": "Some of these results are doubtful; see the notes after them.", "values": {"formation_energy_eV_per_atom": -1.437, "energy_above_hull_meV_per_atom": 97, "cohesive_energy_eV_per_atom": 5.14, "band_gap_eV": 0.0, "states_at_fermi_level_per_eV_per_atom": 0.34, "unenhanced_sommerfeld_coefficient_mJ_per_K2_per_mol_of_atoms": 0.81, "density_g_per_cm3": 7.75, "volume_Å3_per_atom": 15.62, "magnetic_order": "antiferromagnetic", "kind_of_order_is_decided_in_this_method": true, "net_moment_μB_per_formula_unit": 0.0, "formation_energy_with_spin_orbit_eV_per_atom": -1.425, "band_gap_with_spin_orbit_eV": 0.0, "states_at_fermi_level_with_spin_orbit_per_eV_per_atom": 0.39, "dimensions_of_bonding": 3, "is_polar": false, "nearest_neighbours_Å": {"Os–O": 1.88, "Ce–O": 2.25, "Tl–O": 2.7}, "neighbours": {"Tl": "3 O at 2.70 Å [TlO₃ trigonal pyramid]", "Ce": "6 O at 2.25 Å [CeO₆ octahedron, angles 87 to 93°]", "Os": "6 O (4 at 1.88 and 2 at 1.90 Å) [OsO₆ octahedron]", "O1": "2 Os at 1.88 Å (148° apart)", "O2": "1 Os at 1.90 Å, 1 Ce at 2.25 Å and 1 Tl at 2.70 Å"}, "shortest_distances_of_other_pairs_Å": {"Os–Os": 3.61, "Ce–Os": 3.75, "Tl–Os": 3.94}, "lowest_mixture_of_other_formulas": [{"formula": "TlOs2O6", "space_group": "R-3m", "share_of_atoms": 0.6, "formation_energy_eV_per_atom": -1.128, "structure_is_by_analogy": true}, {"formula": "Tl2OsO5", "space_group": "P6_3/m", "share_of_atoms": 0.178, "formation_energy_eV_per_atom": -1.019, "structure_is_by_analogy": true}, {"formula": "CeO2", "space_group": "Fm-3m", "share_of_atoms": 0.167, "formation_energy_eV_per_atom": -3.718, "structure_is_from": "the Materials Project"}, {"formula": "OsO4", "space_group": "C2/c", "share_of_atoms": 0.056, "formation_energy_eV_per_atom": -1.023, "structure_is_from": "the Materials Project"}], "energy_above_that_mixture_meV_per_atom": 97}, "structure": {"cell": {"a": 7.223, "c": 18.669}, "sites": [["Tl", "6c", 0, 0, 0.346], ["Ce", "3a", 0, 0, 0], ["Os", "9d", 0.5, 0, 0.5], ["O", "18h", 0.124, 0.876, 0.1738], ["O", "18h", 0.1516, 0.8484, 0.9346]], "relaxed_in": "r²SCAN", "before_relaxation": {"source": "a calculated one from the Alexandria database", "space_group": "R-3m", "cell": {"a": 7.31, "c": 18.971}, "sites": [["Tl", "6c", 0, 0, 0.344], ["Ce", "3a", 0, 0, 0], ["Os", "9d", 0.5, 0, 0.5], ["O", "18h", 0.1245, 0.8755, 0.1746], ["O", "18h", 0.1492, 0.8508, 0.9341]]}}, "notes_on_the_results": {"notes": ["Through its 3 O, Tl shares corners with 3 Ce and 3 Os. Through its 6 O, Ce shares corners with 6 Tl and 6 Os. Through its 6 O, Os shares corners with 2 Tl, 2 Ce and 4 Os (Os–O–Os 148°).", "In its magnetic order, a distortion shifts atoms by up to 0.03 Å, which is averaged out in the structure that is given."]}, "run_times": {"relaxation_and_ground_state": ["The learned potential PET-MAD, first guess at the structure, which DFT may not use (18 atoms): 9 s on 4 vCPUs (AMD EPYC).", "Our DFT code, r²SCAN single point, 4 runs (18 atoms): from 9 s (4×4×4 k-mesh, light settings) to 33 s (50 k-points, spin-polarised) on 4 vCPUs (Intel Xeon), summing to 99 s.", "Our DFT code, r²SCAN single point, 5 runs (spin-polarised, light settings): from 12 s (18 atoms, 4×4×4 k-mesh) to 56 s (36 atoms, 32 k-points) on 16 vCPUs (Intel Xeon), summing to 3.0 min.", "Our DFT code, r²SCAN relaxation, 6 runs: from 14 s (18 atoms, 5×5×5 k-mesh, 6 steps) to 6.0 min (36 atoms, 200 k-points, spin-polarised, 7 steps) on 16 vCPUs (Intel Xeon), summing to 10 min.", "Our DFT code, r²SCAN single point with band energies (36 atoms, 200 k-points, bands at 149 k-points, spin-polarised): 2.0 min on 16 vCPUs (AMD EPYC).", "Our DFT code, r²SCAN single point with density of states (36 atoms, 32 k-points, 256-point k-mesh for the density of states, spin-polarised): 70 s on 16 vCPUs (Intel Xeon).", "Our DFT code, r²SCAN+SOC single point with density of states (36 atoms, 32 k-points, 256-point k-mesh for the density of states): 4.0 min on 16 vCPUs (Intel Xeon).", "Together these used 5.6 vCPU-hours."]}}